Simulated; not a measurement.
{"formula": "TmHg", "space_group": "Pm-3m", "property": "optical response and colour of a metal", "method": {"name": "r²SCAN", "program": "our DFT code", "known_error": "In our tests on 21 metals, its reflectance near 633 nm missed the measured one by 4 percentage points in the median, but by 19 to 28 in copper, TiN and AuAl₂, and in an earlier test by 38 in VN."}, "notes": ["The spectrum is that of independent particles, without local fields or spin–orbit coupling. The free electrons' damping isn't calculated, but taken as 0.1 eV. The transitions between bands are smeared by 0.1 eV, and their lifetimes, which would smooth peaks and dips, are left out.", "A reflectance is a flat surface's at normal incidence, and the colour is that of its mirror reflection in daylight. They and ε are means over polarisations. The film is free-standing and has that mean ε, and the sunlight is AM1.5G. The sphere is far smaller than the wavelength, and a value for a range is a mean over photon energy.", "The 4f electrons of Tm are held in the core, so every transition from or to them is missing.", "The lowest plasmon is taken as the first energy at which ε₁ rises through zero with an ε₂ under 2, or under 5 if that zero is sharp. The strongest peak of energy loss can lie far higher.", "The remaining notes are on the crystal's structure and ground state.", "Tm is calculated as trivalent, with its 4f electrons held in the core, so their moment and levels are left out. Its PAW file is pslibrary's, regenerated with an added f projector that was set by agreement with VASP.", "The ground state's values with spin–orbit coupling are our DFT code's without it, plus the changes that VASP finds in r²SCAN, since our DFT code can't add it with our PAW files that hold 4f electrons in the core."], "values": {"unscreened_plasma_energy_of_free_electrons_eV": 5.25, "lowest_plasmon_eV": 7.53, "interband_onset_eV": null, "reflectance_percent": {"450 nm": 54, "550 nm": 50, "633 nm": 50, "650 nm": 50}, "permittivity_at_633_nm": {"ε1": 1.2, "ε2": 17}, "interband_ε2": {"0.5 eV": 21, "0.75 eV": 13, "1 eV": 12, "1.25 eV": 15, "1.5 eV": 16, "2 eV": 16, "3 eV": 14, "5 eV": 4.2}, "colour_CIELAB": {"L*": 76, "a*": 1, "b*": -3, "C*": 4}, "sunlight_absorbed_by_an_opaque_piece_percent": 44, "daylight_through_a_10_nm_film_percent": 26, "absorption_of_a_small_sphere_in_water_um2_per_um3": {"400 to 700 nm": 16, "700 to 1350 nm": 7.9}, "mean_interband_ε2_from_800_to_2500_nm": 14}, "structure": {"cell": {"a": 3.639}, "sites": [["Tm", "1a", 0, 0, 0], ["Hg", "1b", 0.5, 0.5, 0.5]], "relaxed_in": "r²SCAN", "starting_structure": "a measured one from the Crystallography Open Database"}, "ground_state": {"method": "r²SCAN", "program": "our DFT code", "energy_above_hull_meV_per_atom": 0, "magnetic_order_without_4f_moments": "none"}, "notes_on_the_results": {"notes": ["The mean ε₁ first rises through zero at 1.34 eV, but with an ε₂ of 16 that is too damped to count as a plasmon. The lowest zero that is sharp, or has little loss, is the plasmon at 7.53 eV.", "Up to 8 eV, the mean ε₂ of the transitions between bands has local peaks of 19 at 1.7 eV and 6.2 at 6.3 eV. It is already over 1 at 0.3 eV, the lowest energy that is looked at, so no onset is given. A clear window, in which it stays under 1 just above the plasmon, is looked for only where the plasmon lies under 5 eV.", "Between 0.5 and 5 eV, a small sphere of it in water absorbs with its most prominent peak at 4.68 eV, where its cross-section for each volume is 102 μm² per μm³ and ε is −1.9 + 4.2i. The sphere's plasmon needs ε₁ near −3.5 and a small ε₂."]}, "run_times": {"this_property": ["Our DFT code, r²SCAN single point with independent-particle optics (2 atoms, 1,372 k-points, 20 empty bands): 16 s on 4 vCPUs (AMD EPYC)."]}}